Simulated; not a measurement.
{"formula": "La3Rh7Zn2", "space_group": "R-3m", "property": "plasma frequency and Fermi velocity", "method": {"name": "r²SCAN", "program": "The DFT code and BoltzTraP2 26.3.1", "known_error": "In our tests on 28 metals, its plasma frequencies missed the measured ones by 13% in the median and were mostly too high, most of all in the magnets Fe and FeSn, at 1.7 and 2.6 times the measured."}, "notes": ["BoltzTraP2 interpolated the bands from 826 irreducible k-points. The sums over the Fermi surface are at 300 K, without spin–orbit coupling. The plasma frequency is Drude's, unscreened. All electrons are taken to have one mean free path λ, which isn't calculated. Correlations that make electrons heavier are left out."], "structure": {"cell": {"a": 5.452, "c": 25.063}, "sites": [["La", "3a", 0, 0, 0], ["La", "6c", 0, 0, 0.1392], ["Rh", "3b", 0, 0, 0.5], ["Rh", "18h", 0.1656, 0.8344, 0.2521], ["Zn", "6c", 0, 0, 0.3343]], "relaxed_in": "r²SCAN", "starting_structure": "a calculated one from the Alexandria database"}, "values": {"plasma_frequency_eV": 1.99, "rms_fermi_velocity_1e5_m_per_s": 2.46, "resistivity_times_mean_free_path_1e-16_ohm_m2": 34.1, "lowest_plasma_frequency_eV": 1.2, "highest_plasma_frequency_eV": 2.29, "resistivity_times_mean_free_path_along_best_axis_1e-16_ohm_m2": 26.1, "resistivity_times_mean_free_path_along_worst_axis_1e-16_ohm_m2": 88.7}, "ground_state": {"method": "r²SCAN", "program": "dft", "energy_above_hull_meV_per_atom": 0, "magnetic_order": "none"}, "notes_on_the_results": {"notes": ["The plasma frequency is 2.29 eV in the ab plane and 1.20 along c, with a root mean square of 1.99. On their own k-mesh, these sums have 0.45 states per eV and atom at the Fermi level.", "The resistivity times λ is 26.1 × 10⁻¹⁶ Ω m² in the ab plane and 88.7 along c, with a harmonic mean of 34.1."]}, "run_times": {"this_property": ["r²SCAN single point with band energies (12 atoms, 196 k-points, bands at 48 k-points): 24 s on 4 vCPUs (AMD EPYC).", "r²SCAN single point with band energies, 6 runs (12 atoms, 196 k-points): from 13 s (bands at 132 k-points) to 36 s (bands at 826 k-points) on 16 vCPUs (AMD EPYC), summing to 2.7 min.", "BoltzTraP2, band interpolation and Boltzmann transport, 4 runs (12 atoms, 8 bands): from 4 s (48 irreducible k-points) to 7 s (826 irreducible k-points) on 4 vCPUs (AMD EPYC), summing to 19 s.", "Together these used 46 vCPU-minutes."]}}